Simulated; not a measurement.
{"material": "amorphous La₂O₃", "defect": "Lu in place of La", "method": "These results are calculated by density functional theory, in the hybrid HSE06 unless a key names another functional. The film is modelled by 6 periodic cells, with no surface, which were chosen from 9 for a low energy and a wide gap. First the learned potential PET-MAD-S 1.6 quenched them from the melt at about 400 K/ps, with springs to keep hot anions from pairing. r²SCAN then aged each by keeping whichever of over 100 local disturbances lowered it, and r²SCAN+rVV10 relaxed it to zero stress. Plain r²SCAN then relaxed its atoms once more. Each site is a random La atom of a cell. The film only relaxes about the defect, and isn't melted or annealed with it, so an impurity that was there during growth may be bonded otherwise. Our plane-wave PAW DFT code relaxed each charge at fixed volume and spin, first in r²SCAN (500 eV) from distorted starts and from the neighbouring charges' structures, and then in HSE06 (450 eV) from the best of those, at Γ. Spin–orbit coupling and zero-point motion are left out. Charged cells have Kumagai and Oba's correction, and vertical levels that of Gake et al., both in our own code, with the film's dielectric constants from perturbation theory in r²SCAN, at Γ in one to three of its cells.", "known_error": "In our tests, mostly on vacancies, H and main-group guests in oxides and nitrides, a site's thermodynamic level in HSE06 moved by 0.05 eV in VASP at the same structures (root mean square), by 0.2 in a cell four times as large, and by 0.2 with 60% more starts, which moved a mean of six sites by 0.1. Most hardly moved, and a few by 1 eV or more. Those starts moved HSE06's vertical levels by 0.4 eV, and formation energies in both HSE06 and r²SCAN by 0.2, apart from two sites in Si₃N₄. Where we compared them, HSE06's gaps of such cells lay from about 1.5 eV under measured ones (SiO₂ and AlN) to about 1 over (Nb₂O₅), so whether a level near an edge is in a real film's gap isn't settled.", "check_against_measurements": "In HSE06, eleven vertical levels in amorphous oxides were 0.9 eV from measured absorption, photoemission and detrapping energies (root mean square), which misses our bar of 0.6, though an absorption also has the attraction that these leave out. The error in a change was 1.2 eV, against 2.1 for predicting none. HSE06's thermodynamic levels in two silicate glasses failed against redox potentials in melts: under 80% of pairs were in order, and changes were worse than predicting none. A melt compensates each charge and these cells don't, and the errors follow the defect's charge, by about 1 eV for each unit.", "definitions": "A level is the Fermi level at which two relaxed charges are equal in energy, whatever barrier lies between them. A vertical level keeps the atoms of its first charge, and has no attraction between electron and hole. Each method's edges are its own highest filled and lowest empty levels of the same cell with nothing added. They can be tail states, and they and the film's own traps can lie on the miscoordinated atoms that a fast quench leaves. U is the level at which a charge gains an electron less that at which it loses one. It is given only at sites where every carrier is on or beside the defect, and the spin on the Lu changes in both steps with no bond between anions made or broken, so its mean needn't be the difference of the mean levels. A carrier counts as spread if under about half of it lies in a sphere of 15 atoms' volume. So small a cell can't hold a shallow, hydrogen-like state. A state with no unpaired electron is spin-restricted. Each method has its own state of each charge, which is the lowest that it found, except that one with a spread carrier has to be 0.7 eV lower to count, and one with a carrier trapped elsewhere 0.5 eV. Charges that weren't tried can be lower, as the film itself can trap further carriers. A bond is any contact within 0.45 Å of the covalent radii's sum that no third atom bridges at over 80°. Formation energies have the Fermi level at the method's own valence edge, and exchange atoms with hcp Lu and double hcp La. They leave out what the glass itself gained, where undoing the defect shows a gain. If the Lu held all the change, its formal valence would be the charge plus 3. An atom's spin or share is that in its Voronoi cell.", "charges_tried": ["+1", "0", "−1"], "site": "1 of 6", "place_angstrom": [4.69, 2.47, 7.89], "bonds_of_the_La_that_was_there_in_r2scan": "O at 2.38, O at 2.39, O at 2.40, O at 2.41, O at 2.46, O at 2.62 Å", "the_host_cells_atoms_by_number_of_bonds_in_r2scan": {"La": {"5": 2, "6": 22, "7": 17, "8": 1}, "O": {"3": 2, "4": 44, "5": 15, "6": 2}}, "structure_before_relaxing_made_from_the_r2scan_host": {"lattice_angstrom": [[12.027, 0.23, 0.23], [0.225, 12.414, -0.317], [0.245, -0.328, 12.133]], "positions_angstrom": {"La1": [8.21, 11.82, 6.51], "La2": [6.06, 0.1, 10.28], "La3": [2.31, 11.12, 9.7], "La4": [4.23, 10.18, 3.52], "La5": [5.82, 3.58, 11.82], "La6": [10.24, 11.91, 10.28], "La7": [8.06, 4.83, 2.61], "La8": [2.68, 5.59, 10.48], "La9": [1.64, 2.22, 10.28], "La10": [10.46, 7.85, 5.32], "La11": [8.44, 8.94, 8.68], "La12": [3.69, 0.41, 1.14], "La13": [8.68, 6.9, 11.78], "La14": [6.08, 7.59, 5.55], "La15": [1.89, 1.33, 4.78], "La16": [1.86, 6.72, 3.96], "La17": [10.92, 2.04, 8.06], "La18": [7.89, 3.05, 5.91], "La19": [10.48, 9.98, 0.78], "La20": [12.02, 8.44, 9.94], "La21": [5.65, 0.74, 4.33], "La22": [10.21, 0.74, 4.25], "La23": [6.44, 10.21, 0.36], "La24": [6.69, 5.4, 8.74], "La25": [4.8, 11.11, 6.89], "La26": [12.77, 10.44, 3.64], "La27": [10.15, 3.08, 11.61], "La28": [5.02, 7.0, 1.94], "La29": [11.16, 4.2, 4.68], "La30": [8.05, 9.98, 3.64], "La31": [2.45, 8.18, 7.1], "La32": [12.13, 0.87, 1.32], "La33": [2.09, 3.74, 1.67], "La34": [11.43, 6.48, 1.63], "La35": [10.75, 5.68, 8.29], "La36": [7.64, 1.15, 1.41], "La37": [1.79, 4.49, 6.97], "La38": [4.96, 8.41, 9.93], "La39": [-0.36, 10.62, 6.63], "La40": [4.68, 4.27, 4.52], "La41": [2.13, 8.89, 0.52], "O42": [6.67, 15.31, 3.55], "O43": [10.18, 0.83, 12.66], "O44": [6.18, 3.08, 9.66], "O45": [8.02, 11.68, 11.45], "O46": [12.71, 5.19, 3.24], "O47": [3.74, 9.72, 8.36], "O48": [10.08, 10.51, 5.04], "O49": [8.19, 8.41, 5.53], "O50": [3.61, -0.27, 5.23], "O51": [4.93, 5.98, 10.16], "O52": [11.24, 11.61, 2.31], "O53": [4.13, 9.05, 5.65], "O54": [0.99, 9.72, 8.24], "O55": [7.79, 3.27, 0.75], "O56": [0.81, 8.76, 5.38], "O57": [8.37, 9.17, 1.33], "O58": [9.26, 3.05, 3.93], "O59": [9.66, 4.15, 6.99], "O60": [2.84, 3.67, 8.86], "O61": [6.36, 1.2, 6.61], "O62": [0.34, 0.31, 9.21], "O63": [3.15, 6.08, 5.79], "O64": [12.26, -0.14, 5.5], "O65": [0.18, 1.83, 3.12], "O66": [6.65, 5.93, 0.74], "O67": [6.82, 10.91, 8.23], "O68": [5.76, 1.3, 12.34], "O69": [12.46, 2.97, 6.36], "O70": [11.65, 3.73, 9.54], "O71": [9.92, 6.11, 3.69], "O72": [10.47, 8.05, 7.76], "O73": [12.19, 3.25, 0.33], "O74": [6.25, 5.93, 3.83], "O75": [5.4, -0.7, 2.39], "O76": [9.75, 11.13, 8.1], "O77": [3.37, 2.08, 2.91], "O78": [2.57, 8.07, 10.4], "O79": [2.37, 11.26, 1.96], "O80": [3.37, 2.91, 5.96], "O81": [1.17, 6.3, 8.57], "O82": [11.95, 6.03, 6.03], "O83": [6.0, 8.74, 3.21], "O84": [3.52, 5.35, 2.78], "O85": [7.18, 8.46, 10.69], "O86": [1.92, 6.2, 12.65], "O87": [3.96, 0.41, 8.9], "O88": [8.23, 12.45, 3.33], "O89": [9.57, 5.42, 0.74], "O90": [2.79, 8.46, 2.81], "O91": [9.47, 1.61, 9.86], "O92": [2.41, 12.83, 11.41], "O93": [6.44, 10.93, 5.06], "O94": [6.06, 4.38, 6.74], "O95": [6.32, 7.57, 7.95], "O96": [8.83, 6.16, 9.56], "O97": [11.71, 8.67, 2.54], "O98": [3.4, 3.55, 11.76], "O99": [4.47, 8.76, 0.38], "O100": [9.95, 9.49, 10.46], "O101": [0.57, 10.22, 11.31], "O102": [11.13, 7.52, 11.95], "O103": [4.73, -1.43, 11.38], "O104": [9.4, 1.2, 6.42], "Lu105": [4.69, 2.47, 7.89]}}, "gap_in_hse06_ev": 4.92, "gap_in_r2scan_ev": 3.86, "levels": [{"charges": "+1/0", "above_valence_edge_in_hse06_ev": 0.19, "below_conduction_edge_in_hse06_ev": 4.73, "above_valence_edge_in_r2scan_ev": 0.05, "notes_on_hse06": ["Here the spin changes on the atoms beside the Lu, and hardly on the Lu itself."]}, {"charges": "0/−1", "above_valence_edge_in_hse06_ev": 4.33, "below_conduction_edge_in_hse06_ev": 0.6, "above_valence_edge_in_r2scan_ev": 3.5, "notes_on_hse06": ["Here a carrier lies mainly on the film's atoms beyond the defect's first neighbours at charge −1, in a trap that the film has anyway or that the defect made."]}], "vertical_levels": [{"from_charge": "+1", "to_charge": "0", "above_valence_edge_in_hse06_ev": 1.33, "below_conduction_edge_in_hse06_ev": 3.59}], "states_in_hse06": [{"charge": "+1", "unpaired_electrons": 1, "carriers": "on or beside the defect", "lowest_of_the_charges_tried_at_fermi_levels": "below 0.19 eV", "formation_energy_in_r2scan_ev": -0.46, "correction_included_in_hse06_ev": 0.04, "bonds_of_the_added_Lu": "O at 2.22, O at 2.22, O at 2.24, O at 2.24, O at 2.32, O at 2.33 Å", "atoms_with_most_spin": [{"atom": "O60", "spin": 0.71, "from_the_added_atom_angstrom": 2.3, "bonds": "Lu at 2.32, La at 2.47, La at 2.51, La at 2.63 Å"}, {"atom": "O98", "spin": 0.15, "from_the_added_atom_angstrom": 4.2, "bonds": "La at 2.37, La at 2.49, La at 2.50, La at 2.52 Å"}], "other_minima": [{"uncorrected_energy_over_this_in_hse06_ev": -0.4, "unpaired_electrons": 1, "carriers": "some trapped elsewhere in the film"}, {"uncorrected_energy_over_this_in_hse06_ev": -0.22, "unpaired_electrons": 1, "carriers": "some trapped elsewhere in the film"}], "unpaired_electrons_tried_in_either_method": [1], "starts": {"HSE06": 3, "r²SCAN": 9}, "largest_force_ev_per_angstrom": 0.038, "relaxed_positions_of_atoms_that_moved_over_0.15_angstrom": {"La3": [2.25, 10.98, 9.73], "La10": [10.45, 7.87, 5.54], "La11": [8.43, 9.08, 8.72], "La13": [8.6, 6.77, 11.86], "La14": [6.16, 7.74, 5.61], "La17": [11.04, 2.01, 7.95], "La35": [10.67, 5.54, 8.46], "La40": [4.69, 4.34, 4.7], "O44": [6.04, 2.9, 9.62], "O48": [10.26, 10.44, 4.95], "O49": [8.23, 8.63, 5.7], "O60": [3.19, 3.66, 8.89], "O62": [0.32, 0.16, 9.06], "O66": [6.6, 5.85, 0.87], "O70": [12.09, 3.7, 9.21], "O71": [10.0, 6.3, 3.83], "O72": [10.31, 7.82, 7.97], "O74": [6.27, 5.96, 4.02], "O77": [3.17, 2.07, 2.77], "O80": [3.44, 2.86, 6.11], "O82": [12.08, 5.99, 6.11], "O87": [4.05, 0.58, 8.76], "O89": [9.55, 5.39, 0.94], "O91": [9.64, 1.77, 9.8], "O94": [6.02, 4.2, 6.88], "O96": [8.81, 5.47, 9.93], "O97": [11.92, 8.82, 2.2], "O98": [3.34, 3.52, 11.6], "O100": [10.04, 9.65, 10.41], "O101": [0.67, 10.08, 11.29], "O102": [10.93, 7.44, 11.87], "Lu105": [4.82, 2.43, 7.8]}}, {"charge": "0", "unpaired_electrons": 0, "lowest_of_the_charges_tried_at_fermi_levels": "above 0.19 eV and below 4.33 eV", "formation_energy_in_r2scan_ev": -0.41, "bonds_of_the_added_Lu": "O at 2.23, O at 2.25, O at 2.25, O at 2.25, O at 2.35, O at 2.36 Å", "unpaired_electrons_tried_in_either_method": [0], "starts": {"HSE06": 2, "r²SCAN": 10}, "largest_force_ev_per_angstrom": 0.002, "relaxed_positions_of_atoms_that_moved_over_0.15_angstrom": {"La10": [10.44, 7.84, 5.49], "La14": [6.15, 7.73, 5.61], "La35": [10.71, 5.56, 8.39], "La40": [4.7, 4.34, 4.68], "O44": [6.02, 2.9, 9.63], "O48": [10.21, 10.47, 4.95], "O49": [8.21, 8.6, 5.67], "O60": [3.01, 3.61, 8.83], "O62": [0.31, 0.17, 9.09], "O70": [11.86, 3.66, 9.42], "O71": [9.94, 6.24, 3.78], "O72": [10.32, 7.87, 7.94], "O74": [6.29, 5.97, 4.0], "O77": [3.21, 2.04, 2.8], "O87": [4.02, 0.58, 8.78], "O94": [5.98, 4.21, 6.88], "O96": [8.82, 5.55, 9.88], "O97": [11.9, 8.78, 2.23], "O100": [10.05, 9.63, 10.41], "O101": [0.72, 10.01, 11.29], "O102": [10.95, 7.46, 11.88]}}, {"charge": "−1", "unpaired_electrons": 1, "carriers": "some trapped elsewhere in the film", "lowest_of_the_charges_tried_at_fermi_levels": "above 4.33 eV", "formation_energy_in_r2scan_ev": 3.09, "correction_included_in_hse06_ev": 0.07, "bonds_of_the_added_Lu": "O at 2.24, O at 2.25, O at 2.25, O at 2.25, O at 2.30, O at 2.35 Å", "atoms_with_most_spin": [{"atom": "La10", "spin": 0.12, "from_the_added_atom_angstrom": 8.1, "bonds": "O at 2.37, O at 2.40, O at 2.44, O at 2.48, O at 2.69, O at 2.76 Å"}, {"atom": "La24", "spin": 0.12, "from_the_added_atom_angstrom": 3.6, "bonds": "O at 2.30, O at 2.30, O at 2.34, O at 2.43, O at 2.74 Å"}, {"atom": "O59", "spin": 0.11, "from_the_added_atom_angstrom": 5.4, "bonds": "La at 2.25, La at 2.34, La at 2.41, La at 2.73 Å"}], "other_minima": [{"uncorrected_energy_over_this_in_hse06_ev": 0.08, "unpaired_electrons": 1}], "unpaired_electrons_tried_in_either_method": [1], "starts": {"HSE06": 2, "r²SCAN": 9}, "largest_force_ev_per_angstrom": 0.009, "relaxed_positions_of_atoms_that_moved_over_0.15_angstrom": {"La2": [5.96, 0.22, 10.24], "La10": [10.33, 7.78, 5.51], "La11": [8.47, 9.09, 8.7], "La13": [8.61, 6.77, 11.83], "La14": [6.22, 7.71, 5.64], "La35": [10.62, 5.55, 8.34], "La40": [4.68, 4.34, 4.7], "O44": [6.01, 2.85, 9.64], "O48": [10.26, 10.39, 4.85], "O49": [8.18, 8.8, 5.8], "O51": [5.03, 5.92, 10.26], "O59": [9.81, 3.88, 7.05], "O60": [3.01, 3.61, 8.83], "O66": [6.64, 5.89, 0.9], "O70": [11.89, 3.68, 9.34], "O71": [9.94, 6.28, 3.73], "O72": [10.42, 7.97, 7.99], "O74": [6.26, 5.98, 3.98], "O77": [3.23, 2.04, 2.82], "O82": [11.84, 5.97, 6.14], "O87": [4.01, 0.57, 8.78], "O91": [9.54, 1.72, 9.78], "O94": [5.92, 4.18, 6.9], "O96": [8.79, 5.48, 9.91], "O97": [11.96, 8.8, 2.15], "O100": [10.06, 9.67, 10.41], "O101": [0.74, 10.02, 11.3], "O102": [10.93, 7.45, 11.85]}}]}